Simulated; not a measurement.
{"formula": "YZrBi", "space_group": "I4/mmm", "property": "orbital make-up of the electronic states", "method": {"name": "r²SCAN+rVV10, with Löwdin's projections of the states", "program": "our DFT code", "known_error": "In our tests on 61 crystals, our DFT code and VASP agreed within 0.05 eV on a centre and 1 point on a share nine times in ten, but another choice of orbitals often changes a share by 10 to 60% of itself, and typically moves a centre by 0.1 eV, or by 0.3 for an early metal's d and 0.7 for a metal's p."}, "notes": ["Our DFT code projects the states on free atoms' orbitals, made orthogonal by Löwdin's method, and our own script averages over energy, so counts and shares are approximate.", "A shell's centre is the mean energy of the middle 80% of its filled states, over all its element's atoms, and its marks are the means around their 10% and 90% points. Its count includes its share of the bonds, so a formally empty shell has one too.", "Energies are from the Fermi level, and states are counted down to −17 eV. A shell may have gaps between its marks, so its centre is a mean and needn't be a level. Weight in a distant band can pull a mark far out, and the centre too.", "Densities of states are of both spins, and are converged to about 5%, except beside narrow peaks and in dips. Those at the Fermi level are averaged over about 0.1 eV, so beside a steep edge they take in its tail.", "The rest of the states lies in shells that aren't named, such as most elements' outer s, or in no orbital, as between the atoms. Most metals' empty p shells aren't projected on, so their neighbours' counts and shares take in part of that weight.", "The d shell of Y is wide enough to take in part of the neighbours' states, so its weight in the filled states and at the Fermi level can be too high.", "These states are calculated without spin–orbit coupling, which would split Bi 6p."], "caution": "The crystal's structure or ground state is in some doubt; see the notes after the results.", "values": {"filled_shells": {"Y 4d": {"electrons_per_atom": 2.2, "centre_eV": -1.77, "lower_mark_eV": null, "upper_mark_eV": -0.2}, "Zr 4d": {"electrons_per_atom": 3.2, "centre_eV": -1.42, "lower_mark_eV": -3.9, "upper_mark_eV": -0.3}, "Bi 6s": {"electrons_per_atom": 1.5, "centre_eV": -11.53, "lower_mark_eV": -11.9, "upper_mark_eV": -10.8}, "Bi 6p": {"electrons_per_atom": 3.7, "centre_eV": -3.2, "lower_mark_eV": -4.5, "upper_mark_eV": -2.0}}, "states_at_the_fermi_level_per_eV_per_atom": 0.8, "mean_states_per_eV_per_atom_in_ranges_from_the_fermi_level": {"−1.5 to 0 eV": 0.8, "−0.3 to 0 eV": 1.12, "0 to 0.3 eV": 0.69, "0 to 1.5 eV": 0.58}, "shares_at_the_fermi_level_percent": {"Y 4d": 44, "Zr 4d": 41, "Bi 6p": 3, "the rest": 11}, "states_at_the_fermi_level_per_eV_per_atom_of_its_element": {"Y 4d": 1.06, "Zr 4d": 0.99, "Bi 6s": 0.008, "Bi 6p": 0.077}}, "structure": {"cell": {"a": 4.318, "c": 16.908}, "sites": [["Y", "4e", 0, 0, 0.176], ["Zr", "4c", 0, 0.5, 0], ["Bi", "4e", 0, 0, 0.3657]], "relaxed_in": "r²SCAN+rVV10", "starting_structure": "a calculated one, made by putting other elements into a structure from the Materials Project or the Crystallography Open Database and relaxing it with the learned potential PET-OMat"}, "ground_state": {"method": "r²SCAN+rVV10", "program": "our DFT code", "energy_above_hull_meV_per_atom": 53, "magnetic_order": "antiferromagnetic"}, "notes_on_the_results": {"notes": ["Part of Y 4d lies far down, among the s bands, which pull its lower mark down to −6.5 eV, so that isn't given as a value.", "Within 1.5 eV of the Fermi level the density of states, per eV and atom and averaged over about 0.1 eV, is highest (1.23) at −0.25 eV. It stays above half of that from −1.23 to +0.47 eV. Within 1.5 eV of the Fermi level it is lowest (0.31) at +0.80 eV.", "The remaining notes are on the crystal's structure and ground state.", "DFT often gives a metal weak moments that the real one lacks, so this one's may not be real.", "In its magnetic order, a distortion strains the crystal by up to 0.2%, which is averaged out in the structure that is given."]}, "run_times": {"this_property": ["Our DFT code, r²SCAN+rVV10 single point with density of states, 2 runs (12 atoms, 405 k-points, 2,048-point k-mesh for the density of states, spin-polarised): 4.0 to 4.4 min each on 16 vCPUs (Intel Xeon)."]}}